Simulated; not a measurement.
{"step": "SiH2N(C(CH3)(NCH(CH3)2))(CH(CH3)2)* → iPr-amd* + SiH2*", "abbreviations": {"iPr-amd": "N,N'-diisopropylacetamidinate, C8H17N2"}, "face": "δ-Ni₂Si(100)", "about": "Part of a network of reactions for the thermal atomic layer deposition of Ni2Si on itself. The slab was cut from the crystal at rev-vdW-DF2's lattice (a = 5.016, b = 3.715, c = 7.040 Å), and is 6.9 Å thick, with its lowest 44% of atoms held and Ni outermost. In rev-vdW-DF2 it had the lowest surface energy, by only 1 to 3%, of 57 endings of 9 low-index faces that aren't polar, each in its smallest cell, at chemical potentials midway between those of the film's equilibria with its two neighbouring solids. In rev-vdW-DF2's tests of this slab with Cl, CO and an adatom, a finer k-mesh than the energies' moved an energy of adsorption by up to 0.007 eV (0.5%), a wider cell (where the site was the same) by 0.009 eV (0.7%), and more held layers by 0.07 eV (5.0%), where the percentages are of those energies' mean size. The film is taken to be this form of the crystal, though it may grow in another, or be amorphous.", "method": "Plane-wave PAW DFT in our DFT code. rev-vdW-DF2 made the structures and vibrations, from starts that learned potentials proposed, and r²SCAN+rVV10, optB88-vdW and RPBE are single points on those structures. optB88-vdW is close kin to rev-vdW-DF2, so their agreement shows little, and RPBE has no dispersion, so it binds large fragments too weakly. A star marks what is adsorbed. Each fragment is alone in its cell on a clean face, where a film that grows is crowded and rough. Energies are electronic, with no zero-point energy unless they say so. The slab is Ni72Si36, with its lowest 48 atoms held, in a cell of 1.57 nm² by 25 Å, with a dipole correction. Its k-mesh is 2×2 shifted for structures and 2×2 shifted for energies, which are extrapolated from a Gaussian smearing of 0.2 eV. Each energy had a search for lower electronic states. rev-vdW-DF2's also tested for a magnet, and the other methods have spin only where it found one. Wavenumbers are with the slab held still, so by the reduced mass the stretch of a bond to one of its atoms is too low, by up to about half where that atom is much the lighter. Reactants and products are each at their lowest found, and apart, from runs that aren't among those timed here. Atoms count as bonded within 1.22 times the sum of their covalent radii plus 0.1 Å, and hollows of different stacking aren't told apart.", "search": "The learned potential PET-MAD began 18 scans and 40 guesses with the bonds half made, and refined the lowest, which it also tried at 24 other places. Another learned potential climbed from 32 copies of the lowest tops. DFT tried 2 of the lowest paths, and a lower one may exist. Moves between sites and conformers are taken to be faster than the step. One calculator jumped between all these structures, which is the likely cause of any warning on its trajectory's energy.", "known_errors": ["Against 15 barriers of small molecules on Ru, Rh, Ir and NiAl, derived from measurements (three are those of functionals that match molecular beams, one of them RPBE), the mean absolute error was 0.41 eV (46% of the mean size) in rev-vdW-DF2, 0.50 (55%) in r²SCAN+rVV10, 0.35 (39%) in optB88-vdW and 0.16 (18%) in RPBE. On average rev-vdW-DF2 put the 7 from the gas 0.56 eV (77%) too low, the 5 splittings on the surface 0.29 eV (31%) too low and the 3 recombinations 0.28 eV (22%) too high. In rev-vdW-DF2, 29 differences between them of over 0.2 eV (0.87 on average) were 58% off, and 86% had the right sign. So rev-vdW-DF2 missed our pass mark (0.2 eV and 25%, with differences under 50% off and 85% right in sign). RPBE met it. Trends between faces are barely tested. No measured case had a halogen, a precursor or a large ligand, or was on Mo or a silicide.", "A random 162 steps were searched again on PET-MAD alone, about three times as hard and from another seed. In rev-vdW-DF2 its top was over 0.1 eV lower (about 14% of a typical barrier) in 24, and that much higher in 11. Only 10 of the lower ones were converged saddles that lead to the products, and those were at most 0.5 eV lower.", "As a test of the program alone, VASP made r²SCAN+rVV10 single points on the same structures for 1099 steps of smaller fragments without spin. Its barriers differed from our DFT code's by a mean 0.004 eV (0.6% of their mean size), and by at most 0.03."], "outcome": "The top is a saddle that was converged on DFT's forces, with a negative curvature along its mode. DFT relaxations from its two sides gave the structures before and after it. Those could stop at 0.05 eV/Å, so either may be a shelf and no true minimum.", "top_above_the_reactants_eV": {"rev-vdW-DF2": 0.53, "r²SCAN+rVV10": 0.66, "optB88-vdW": 0.5, "RPBE": 0.51, "range": "0.16 eV, 29% of their mean size (0.16 eV without RPBE)"}, "reaction_energy_eV": {"rev-vdW-DF2": 0.14, "r²SCAN+rVV10": 0.2, "optB88-vdW": 0.1, "RPBE": 0.19, "range": "0.10 eV, 63% of their mean size (0.10 eV without RPBE)", "signs": "agree"}, "rates": {"about": "By transition-state theory, at kT/h over the highest in free energy of the top and the two sides, with no tunnelling, diffusion or count of equivalent paths. Where two fragments meet, a constant is per site, and is to be multiplied by both coverages. The adsorbate's atoms vibrate harmonically on a rigid slab, with imaginary modes and those under 50 cm⁻¹ raised to that, which understates the entropy of what is loosely bound.", "°C": [200, 300, 400], "forward": {"rev-vdW-DF2_zero_point_change_to_the_top_eV": -0.04, "rev-vdW-DF2_prefactor_over_the_top_at_300_°C_per_s": "2.2e+12", "log10_rate_constant_per_s": {"rev-vdW-DF2": [7.1, 8.0, 8.7], "r²SCAN+rVV10": [5.7, 6.9, 7.7], "optB88-vdW": [7.4, 8.3, 9.0], "RPBE": [7.3, 8.2, 8.8], "range": [1.7, 1.4, 1.3], "range_without_RPBE": [1.7, 1.4, 1.3]}}, "backward": {"rev-vdW-DF2_zero_point_change_to_the_top_eV": 0.01, "rev-vdW-DF2_prefactor_over_the_top_at_300_°C_per_s": "1.7e+12", "log10_rate_constant_per_s": {"rev-vdW-DF2": [7.9, 8.7, 9.2], "r²SCAN+rVV10": [7.2, 8.1, 8.7], "optB88-vdW": [7.8, 8.6, 9.2], "RPBE": [8.7, 9.3, 9.7], "range": [1.5, 1.2, 1.0], "range_without_RPBE": [0.7, 0.6, 0.5]}}}, "in_rev-vdW-DF2": {"apart": {"SiH2N(C(CH3)(NCH(CH3)2))(CH(CH3)2)*": "N to 1 Ni; H to 1 Ni (×2); Si to 3 Ni and 1 Si", "iPr-amd*": "N to 1 Ni; N to 1 Ni and 1 Si", "SiH2*": "Si to 3 Ni and 2 Si; H to 1 Ni"}, "along_the_path": {"before": {"eV_against_the_top_on_the_structures_mesh": -0.2, "parting_N17–Si18_Å": 1.92, "bonded": "N to 1 Ni (×2); Si to 3 Ni; H to 1 Ni"}, "top": {"eV_against_the_top_on_the_structures_mesh": 0.0, "parting_N17–Si18_Å": 2.57, "bonded": "N to 1 Ni (×2); Si to 3 Ni and 2 Si; H to 1 Ni"}, "after": {"eV_against_the_top_on_the_structures_mesh": -0.01, "parting_N17–Si18_Å": 2.89, "bonded": "N to 1 Ni (×2); Si to 3 Ni and 2 Si; H to 1 Ni"}}, "at_the_top": {"bonds_to_the_slab_Å": {"N6–Ni(s)": [1.95], "N17–Ni(s)": [1.94], "Si18–Ni(s)": [2.22, 2.22, 2.37], "Si18–Si(s)": [2.8, 2.92], "H19–Ni(s)": [1.65]}, "own_bonds_Å": {"C1–C5": 1.51, "C5–N6": 1.33, "N6–C7": 1.49, "C7–C9": 1.53, "C7–C13": 1.53, "C5–N17": 1.36, "Si18–H19": 1.67, "Si18–H20": 1.49, "N17–C21": 1.49, "C21–C23": 1.53, "C21–C27": 1.54}, "bader_charge_e": 0.02, "bader_charges_e": {"C1": 0.02, "C5": 1.0, "N6": -1.08, "C7": 0.32, "C9": 0.01, "C13": 0.01, "N17": -1.08, "Si18": 1.52, "C21": 0.34, "C23": 0.02, "C27": 0.02}, "work_function_eV": {"clean": 4.96, "with_it": 4.07}, "d_band_centre_of_the_bonded_atoms_when_clean_eV": -1.56, "largest_move_of_a_slab_atom_Å": 0.55, "wavenumbers_cm-1": "30i 43 68 76 104 116 141 152 159 163 185 194 208 228 236 250 284 289 309 322 327 376 396 422 427 480 488 560 571 579 672 706 771 795 856 885 896 907 919 928 985 1010 1019 1080 1093 1110 1113 1115 1136 1158 1291 1298 1303 1312 1331 1345 1350 1358 1366 1377 1402 1413 1421 1425 1427 1441 1444 1447 1456 1460 1482 1497 2137 2732 2920 2929 2930 2938 2954 2971 2975 2991 2998 3004 3014 3020 3022 3031 3037 3121", "structure_Å": "C1 0.00 0.00 4.05; H2 0.70 0.78 4.35; H3 0.29 -0.94 4.54; H4 -0.99 0.28 4.43; C5 -0.05 -0.16 2.55; N6 0.77 0.51 1.75; C7 2.04 1.10 2.23; H8 2.60 1.28 1.30; C9 1.88 2.48 2.88; H10 2.85 3.00 2.88; H11 1.53 2.44 3.92; H12 1.17 3.10 2.31; C13 2.94 0.14 3.02; H14 3.03 -0.82 2.48; H15 2.60 -0.07 4.04; H16 3.95 0.58 3.08; N17 -0.96 -1.03 2.02; Si18 0.13 -3.11 1.00; H19 1.67 -2.87 1.61; H20 -0.51 -3.97 2.03; C21 -2.22 -1.43 2.71; H22 -2.67 -2.13 1.99; C23 -3.19 -0.26 2.85; H24 -3.34 0.22 1.85; H25 -2.83 0.53 3.52; H26 -4.17 -0.61 3.21; C27 -2.08 -2.22 4.03; H28 -1.95 -1.58 4.91; H29 -3.01 -2.80 4.17; H30 -1.25 -2.93 3.98; Ni(s) 0.42 0.78 -0.16; Ni(s) -0.96 -1.39 0.12; Ni(s) 0.04 -3.13 -1.37; Si(s) -2.22 -3.21 -0.72; Si(s) 0.99 -5.19 -0.67; Ni(s) 2.15 -3.25 0.08"}}, "notes": ["Whatever has over nine atoms other than H is in a wider cell than the rest. Each energy is taken against its own cell's clean slab."], "run_times": ["a search for a fragment's poses with the learned potential PET-MAD (138 atoms): 1,202 s on 16 vCPUs (Intel Xeon).", "a search for a step's saddles with the learned potential PET-MAD (138 atoms): 1,187 s on 16 vCPUs (AMD EPYC).", "rev-vdW-DF2 search for a saddle and its ends in our DFT code, with the learned potential PET-MAD choosing the steps, 2 runs (138 atoms): 560 to 676 s each on 16 vCPUs (AMD EPYC).", "rev-vdW-DF2 relaxation of a slab in our DFT code (108 atoms): 70 s on 16 vCPUs (AMD EPYC).", "rev-vdW-DF2 single point on a slab in our DFT code, with a search for lower electronic states, 3 runs (108 to 138 atoms): 65 to 896 s each on 16 vCPUs (AMD EPYC, Intel Xeon).", "r²SCAN+rVV10 single point on a slab in our DFT code, with a search for lower electronic states, 2 runs (108 to 138 atoms): 272 to 808 s each on 16 vCPUs (AMD EPYC, Intel Xeon).", "optB88-vdW single point on a slab in our DFT code, with a search for lower electronic states, 2 runs (108 to 138 atoms): 76 to 150 s each on 16 vCPUs (AMD EPYC, Intel Xeon).", "RPBE single point on a slab in our DFT code, with a search for lower electronic states, 2 runs (108 to 138 atoms): 43 to 70 s each on 16 vCPUs (AMD EPYC).", "searches for saddles and their ends with a learned potential, and not DFT (138 atoms): 15 s on one shared H100.", "rev-vdW-DF2 force constants of an adsorbate by finite differences in our DFT code, 5 runs (138 atoms): 1,153 to 4,851 s each on 16 vCPUs (AMD EPYC, Intel Xeon)."]}